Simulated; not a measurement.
{"material": "amorphous As₄₈Se₅₂", "family": "infrared chalcogenide glasses", "design": {"base": "Se", "second": "As", "second_percent": 48, "third": null, "third_percent": 0, "fourth": null, "fourth_percent": 0}, "nominal_atomic_percent": {"As": 48.0, "Se": 52.0}, "method": "One cell of this glass, which learned potentials quenched from the melt and DFT then relaxed. One cell's values scatter about the glass's. The melts were cooled under a load, which was chosen to bring six trial glasses near their measured densities. So fast a quench leaves more disorder than a real glass has, and the composition may really crystallise or unmix. The cells were relaxed in r²SCAN+rVV10 at one k-point, without spin, first by VASP and then more tightly by our DFT code, which moved this cell's atoms by up to 1.06 Å. The density, the neighbours, the spectrum and HSE06's levels are our DFT code's, of the cells as it left them. The moduli, the formation energy and any dielectric constant are VASP's, of the cells as VASP had left them. A cell counts as relaxed if no force is over 0.15 eV/Å. A learned potential proposes how the ions follow a strain or a field, and directions in which it slides are pinned. That can leave one cell's modulus a fifth too high. The moduli are Voigt's averages, an upper bound. Neighbours are counted within 0.4 Å of the sum of their covalent radii but not across four-membered rings, and their means are over the atoms. The mean bond length averages each kind of bond's median. The formation energy is from the elements' crystals and molecules, whose runs had their own cutoff and k-meshes, with no correction. The electrons' responses are plain r²SCAN's. The spectrum is our DFT code's, of independent electrons on a 2×2×2 mesh, with the empty bands raised by HSE06's shift. Tauc's line is fitted where α is 100,000 to 400,000 per cm. The index is at 1550 nm, from that spectrum alone. The index leaves out the defects' absorption, below the Tauc gap or under 0.25 eV in r²SCAN. From that cut up to the foot of the range of Tauc's fit, or to 0.2 eV above the cut if that is higher, ε₂ is capped by a curve of Tauc's form, (1 − cut/E)², which is scaled to meet the spectrum there, so that ε₂ falls to zero with no step. That shape is a choice. The cut, and the share of ε₂ that the cap keeps, are the whole glass's. A nearly gapless cell's index can be a fifth from the others'.", "check_against_measurements": {"summary": "Against measurements on chalcogenide films and glasses, this method's mean error, and its root-mean-square error in a change, were: density 3% low and 4% (32 cases, and 1 with no value); Young's modulus 14% low and 20% (32 cases); index 7% high and 11% (18 cases); dielectric constant κ 4% high and 24% (8 cases, and 2 with no value); Tauc gap 22% low and 29% (27 cases). Over amorphous materials of all sorts, they were 1% high and 2% for 50 bond lengths, and 1% high and 13% for 53 coordination numbers. Between like materials the Tauc gap did no better than predicting no change. There were too few cases to judge dielectric constant κ. No formation energy or thermal conductivity was compared. The check didn't have the cap on the spectrum, or our DFT code's relaxation, spectra and levels, so the errors with those are untested.", "properties": {"density": {"bar": "met", "least_change_taken_as_resolved": "10%"}, "Young's modulus": {"bar": "missed, with an error in a change of 20%, against a bar of 13% and 44% for predicting no change", "least_change_taken_as_resolved": "22%"}, "refractive index": {"bar": "missed, with an error in a change of 11%, against a bar of 3.5% and 22% for predicting no change", "least_change_taken_as_resolved": "13%"}, "mean bond length": {"bar": "missed, with an error in a change of 2.7% among films, against a bar of 2% and 22% for predicting no change", "least_change_taken_as_resolved": "4%"}, "mean coordination number": {"bar": "missed, with an error in a change of 13% (15% among films), against a bar of 10% and 69% for predicting no change", "least_change_taken_as_resolved": "17%"}}, "failed": {"Tauc gap, between like materials": "an error in a change of 29%, against a bar of 9% and 24% for predicting no change"}}, "atoms_in_the_cell": {"As": 48, "Se": 52}, "density_g_per_cm3": 4.48, "youngs_modulus_gpa": null, "mean_coordination": 2.46, "mean_bond_length_angstrom": 2.435, "formation_energy_ev_per_atom": -0.012, "refractive_index": 2.916, "tauc_gap_ev": 1.454, "bulk_modulus_gpa": null, "shear_modulus_gpa": null, "hse06_gap_between_levels_at_gamma_ev": 0.833, "failures": ["It gave no response to a field. As VASP had left it, its gap in r²SCAN is under 0.25 eV, which is too narrow for a finite field."], "structure_from_the_learned_potential": {"cubic_cell_side_angstrom": 14.144, "positions_angstrom": {"As": [[3.595, 12.456, 13.834], [0.758, 10.494, 7.571], [6.026, 12.667, 10.504], [11.187, 2.293, 11.119], [8.396, 9.086, 9.261], [0.201, 1.357, 11.081], [5.216, 13.164, 3.419], [11.966, 5.787, 2.224], [11.524, 8.719, 6.961], [1.446, 3.495, 13.892], [0.617, 2.546, 6.283], [9.273, 0.735, 6.749], [1.701, 1.587, 8.297], [5.193, 4.97, 0.549], [7.333, 5.035, 1.831], [1.581, 13.668, 2.201], [12.696, 1.231, 3.847], [3.639, 0.892, 6.843], [10.699, 11.446, 11.191], [13.145, 5.535, 12.935], [7.904, 11.32, 1.77], [4.408, 6.306, 10.746], [4.435, 11.407, 6.66], [3.549, 12.256, 10.145], [8.34, 3.727, 4.84], [6.903, 7.946, 6.188], [9.23, 0.005, 1.008], [11.71, 8.46, 4.486], [8.054, 9.817, 12.899], [3.58, 1.075, 11.511], [4.634, 2.557, 9.779], [3.276, 6.155, 3.19], [10.26, 3.891, 14.034], [4.683, 7.247, 1.449], [7.929, 1.428, 8.722], [7.399, 5.156, 7.989], [1.23, 6.346, 1.797], [7.321, 1.877, 3.373], [9.815, 0.447, 10.093], [1.69, 9.507, 0.398], [6.552, 9.555, 10.944], [11.228, 8.179, 13.505], [0.302, 7.105, 9.073], [1.528, 8.602, 6.106], [1.217, 13.246, 13.848], [9.264, 9.214, 2.025], [12.035, 13.107, 3.071], [1.182, 4.817, 11.834]], "Se": [[6.151, 0.654, 5.045], [6.714, 11.172, 3.809], [6.679, 7.148, 2.8], [14.0, 5.299, 3.452], [6.389, 3.828, 6.231], [11.115, 0.023, 8.149], [6.287, 10.363, 0.26], [5.902, 0.446, 11.937], [13.681, 0.449, 5.899], [11.268, 10.045, 0.863], [8.87, 6.641, 6.751], [13.7, 2.164, 13.338], [0.125, 9.422, 9.603], [13.579, 7.9, 12.96], [9.309, 0.567, 3.345], [6.243, 7.327, 11.905], [0.074, 11.178, 13.777], [8.745, 5.785, 0.048], [7.385, 10.015, 7.27], [10.571, 6.346, 4.084], [4.066, 3.983, 2.449], [10.976, 3.595, 2.171], [12.767, 10.748, 6.485], [12.985, 13.645, 11.07], [3.468, 10.805, 12.053], [10.091, 2.95, 6.294], [2.623, 12.944, 6.176], [0.425, 1.621, 2.46], [5.675, 6.854, 7.978], [2.701, 2.237, 5.09], [3.45, 2.17, 13.633], [0.037, 12.101, 3.105], [13.0, 2.825, 9.668], [11.66, 13.839, 0.794], [9.944, 4.362, 10.738], [2.333, 7.104, 7.796], [10.73, 9.044, 11.286], [9.824, 9.93, 4.238], [8.79, 12.057, 12.55], [6.562, 13.61, 8.352], [5.677, 4.272, 11.089], [13.032, 6.859, 7.118], [3.847, 10.328, 8.75], [9.607, 11.183, 9.072], [11.709, 5.906, 10.953], [5.951, 14.073, 1.45], [0.833, 8.636, 2.483], [3.633, 9.577, 5.319], [2.732, 6.529, 12.546], [2.735, 3.678, 8.818], [8.663, 2.096, 13.918], [3.272, 10.929, 1.517]]}}, "structure_relaxed_by_dft": {"cubic_cell_side_angstrom": 14.187, "positions_angstrom": {"As": [[4.097, 12.506, 0.336], [1.0, 10.113, 8.012], [6.229, 12.671, 10.563], [11.182, 2.451, 11.141], [8.392, 9.3, 9.194], [0.125, 1.219, 10.997], [5.194, 13.17, 3.822], [12.05, 6.005, 2.123], [11.753, 8.626, 7.05], [1.343, 3.452, 13.772], [0.46, 2.292, 6.218], [9.212, 0.768, 6.755], [1.518, 1.272, 8.215], [5.274, 5.058, 0.58], [7.47, 5.11, 1.763], [1.338, 13.674, 2.46], [12.569, 1.322, 3.779], [3.392, 0.578, 6.713], [10.638, 11.395, 11.469], [13.15, 5.66, 12.718], [8.046, 11.631, 1.845], [4.169, 6.352, 10.849], [4.321, 11.415, 6.463], [3.845, 11.927, 10.259], [8.057, 4.0, 4.938], [6.965, 7.826, 6.314], [8.939, 0.475, 0.759], [11.916, 8.613, 4.569], [7.969, 9.719, 13.151], [3.549, 1.013, 11.475], [4.519, 2.46, 9.643], [3.294, 6.083, 3.269], [10.278, 4.218, 13.934], [4.775, 7.277, 1.642], [7.927, 1.463, 8.752], [7.383, 5.157, 8.216], [1.326, 6.394, 1.779], [7.055, 2.26, 3.379], [9.851, 0.515, 10.147], [2.321, 9.592, 0.671], [6.362, 9.448, 11.235], [11.374, 8.247, 13.641], [0.47, 6.357, 8.621], [1.627, 8.519, 6.138], [1.798, 13.454, 14.152], [9.521, 9.588, 2.162], [11.655, 13.371, 2.839], [1.182, 4.898, 11.769]], "Se": [[6.046, 0.874, 5.075], [7.029, 11.527, 3.997], [6.786, 7.074, 2.987], [14.026, 5.371, 3.35], [6.166, 4.009, 6.424], [11.122, 0.174, 8.157], [6.406, 10.259, 0.678], [5.794, 0.274, 12.125], [13.541, 0.22, 5.688], [11.496, 10.209, 0.812], [8.935, 6.545, 6.908], [13.78, 1.957, 13.261], [0.394, 8.53, 9.685], [13.712, 7.958, 13.117], [9.152, 1.17, 3.061], [6.12, 7.199, 12.046], [1.022, 11.277, 13.553], [8.728, 6.079, 14.148], [7.639, 10.031, 7.092], [10.634, 6.647, 3.964], [4.092, 3.96, 2.418], [10.916, 3.884, 2.06], [13.111, 10.621, 6.835], [12.762, 13.672, 11.046], [4.123, 10.232, 11.907], [9.882, 3.038, 6.203], [2.249, 12.64, 6.261], [0.216, 1.613, 2.309], [5.907, 7.074, 8.356], [2.55, 2.003, 4.994], [3.493, 2.364, 13.453], [13.664, 12.137, 2.648], [13.041, 2.863, 9.703], [11.311, 0.021, 0.566], [10.063, 4.567, 10.596], [2.483, 6.648, 7.358], [10.681, 9.007, 11.4], [10.205, 10.317, 4.318], [8.703, 11.963, 12.834], [6.41, 13.759, 8.438], [5.509, 4.293, 10.844], [13.085, 6.626, 6.802], [4.21, 10.248, 8.58], [9.484, 11.391, 9.301], [11.909, 6.047, 10.622], [5.271, 14.186, 1.667], [0.987, 8.696, 2.472], [3.752, 9.41, 5.282], [2.737, 6.43, 12.804], [2.474, 3.411, 8.827], [8.552, 2.517, 13.666], [3.38, 11.094, 2.18]]}}, "structure_as_vasp_had_left_it": {"cubic_cell_side_angstrom": 14.133, "positions_angstrom": {"As": [[3.659, 12.395, 13.822], [0.714, 10.642, 7.691], [6.057, 12.64, 10.619], [11.215, 2.35, 11.019], [8.41, 9.024, 9.267], [0.212, 1.247, 10.849], [5.091, 13.066, 3.533], [12.016, 5.831, 2.201], [11.523, 8.8, 6.965], [1.312, 3.405, 13.774], [0.726, 2.572, 6.203], [9.277, 0.723, 6.813], [1.821, 1.697, 8.244], [5.244, 5.046, 0.545], [7.404, 5.059, 1.791], [1.511, 13.667, 2.162], [12.667, 1.263, 3.9], [3.777, 0.929, 6.724], [10.787, 11.248, 11.302], [13.146, 5.537, 12.755], [7.831, 11.368, 1.769], [4.391, 6.239, 10.764], [4.445, 11.42, 6.678], [3.571, 12.25, 10.193], [8.141, 3.766, 4.988], [6.893, 7.94, 6.167], [9.113, 0.114, 0.947], [11.669, 8.534, 4.48], [8.03, 9.721, 12.923], [3.536, 1.069, 11.522], [4.624, 2.541, 9.754], [3.323, 6.036, 3.278], [10.314, 3.971, 13.983], [4.691, 7.276, 1.576], [7.983, 1.349, 8.839], [7.332, 5.225, 8.138], [1.305, 6.296, 1.85], [7.132, 1.941, 3.491], [9.919, 0.327, 10.16], [1.719, 9.513, 0.417], [6.549, 9.508, 10.931], [11.328, 8.11, 13.601], [0.248, 7.15, 9.078], [1.481, 8.728, 6.217], [1.244, 13.212, 13.792], [9.247, 9.271, 2.012], [11.928, 13.124, 3.162], [1.228, 4.796, 11.729]], "Se": [[6.263, 0.457, 5.173], [6.579, 11.063, 3.768], [6.759, 7.137, 2.852], [13.993, 5.3, 3.486], [6.29, 3.721, 6.509], [11.178, 14.094, 8.178], [6.24, 10.397, 0.226], [5.869, 0.48, 11.992], [13.778, 0.455, 5.887], [11.31, 10.05, 0.865], [8.799, 6.53, 6.699], [13.646, 1.986, 13.167], [0.016, 9.483, 9.653], [13.662, 7.881, 12.903], [9.271, 0.904, 3.213], [6.271, 7.281, 11.887], [0.06, 11.164, 13.779], [8.689, 5.782, 14.026], [7.52, 9.996, 7.215], [10.554, 6.427, 4.008], [4.06, 3.917, 2.358], [10.903, 3.692, 2.169], [12.784, 10.818, 6.416], [13.136, 13.42, 10.682], [3.326, 10.726, 12.022], [10.016, 2.962, 6.303], [2.632, 12.994, 6.225], [0.309, 1.631, 2.355], [5.655, 6.974, 8.051], [2.791, 2.203, 4.935], [3.395, 2.175, 13.638], [14.074, 12.113, 3.098], [12.988, 2.77, 9.488], [11.53, 13.83, 0.86], [9.961, 4.385, 10.671], [2.328, 7.223, 7.905], [10.636, 8.865, 11.377], [9.75, 9.987, 4.24], [8.841, 11.962, 12.587], [6.591, 13.517, 8.445], [5.722, 4.227, 11.042], [13.058, 6.94, 7.052], [3.843, 10.341, 8.748], [9.672, 11.12, 9.157], [11.794, 5.866, 10.706], [5.659, 14.039, 1.544], [0.875, 8.594, 2.484], [3.564, 9.623, 5.317], [2.758, 6.446, 12.613], [2.859, 3.809, 8.73], [8.746, 2.13, 13.697], [3.244, 10.951, 1.574]]}}, "notes_on_the_results": {"why_null": "Values of youngs_modulus_gpa, bulk_modulus_gpa and shear_modulus_gpa that aren't known to be sound are left out."}, "run_times": ["melt and quench on a learned NEP in LAMMPS, and an anneal on PET-MAD-S 1.6, 6 runs (100 atoms): 719 to 1,004 s each on 4 vCPUs (AMD EPYC, Intel Xeon).", "r²SCAN+rVV10 relaxation in our DFT code, 6 runs (100 atoms): 57 to 504 s each on 8 vCPUs (AMD EPYC, Intel Xeon).", "r²SCAN optical spectrum and HSE06 levels in our DFT code, 6 runs (100 atoms): 116 to 362 s each on 16 vCPUs (AMD EPYC, Intel Xeon)."]}